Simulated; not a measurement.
{"material": "YCuPb", "space_group": "P6_3mc (186)", "method": "Plane-wave PAW DFT in our DFT code, on a perfect, fully ordered crystal, which may really be disordered, or stable only at another pressure or temperature. The main method, r²SCAN, relaxed it at 0 K within its space group, and searched its primitive cell for a lower electronic or magnetic state. Its Fermi surface is in r²SCAN, PBEsol, LAK (the meta-GGA of Lebeda, Aschebrock and Kümmel), HSE06 and r²SCAN with spin–orbit coupling, all from that structure and any moments, with no further search. Spin–orbit coupling is left out unless it's named. The interpolated bands were cut into sheets at a row of energies, for a thermal mean at 295 K, and Chambers's formula was summed over the electrons' semiclassical orbits on them, without magnetic breakdown. Except in any section on phonons, the scattering isn't calculated. Every state is assumed to have either the same mean free path λ or the same relaxation time, whose size then cancels from the weak-field Hall coefficient.", "definitions": "The Hall tensor R is that of E = (R B) × J, and is negative for electrons. Its mean is a third of its trace. The Hall density is 1/|eR|, from that mean, and counts the carriers only for a single round pocket. ρλ is the resistivity times an equal path, and its mean is that of the mean conductivity. The Hall mobility is the size of the mean R over the mean resistivity, so in an anisotropic metal it mixes directions. It's left out where the anisotropy is extreme, or puts it above the mobility for every choice of axes. The ballistic conductance is per area of the named plane. x lies along a, y in the plane of a and b, and z at right angles to both.", "tests": "Our tests, as shares of a Hall tensor's largest component (or of 0.5e-10 m³/C, if that is more), for assumed scattering: in the main method, finer meshes and sheets moved about 4,000 metals' tensors at 0 K by a median 0.3%, about one in 100 by over 10%, and the worst by 56%. Our own sum over the triangles stands in for the orbits where the usual sheets failed, where ρλ differs over tenfold between directions, or where the tensors at 0 and 295 K lie very far apart. In PBEsol, VASP with BoltzTraP2 repeated 131 cells of up to 8 atoms within a median 2.5% for equal paths and 5% for equal times, though a tenth were over about 20% off, and the worst 73%. The finer settings moved the mean transverse magnetoresistance at 100 T nm by a median 0.3% of itself and up to 20%, where it's over 0.001%. HSE06's k-mesh is twice as coarse as the others', and neither it nor the phonons' meshes were tested.", "lab_check": "Our Hall coefficients missed their lab check, which was fixed beforehand for equal paths. In 15 nonmagnetic compounds at room temperature, two of them silicides and none an aluminide, the main method's differed from the measured ones by a median 59%, with one sign wrong, and 5 of 14 elements' signs were wrong too. For equal times the compounds' differed by 57%, with no sign wrong. With the phonons' own scattering they differed by 39%, with no sign wrong, in the 14 that gave a value. Most of the measurements are of films or were read off figures, and three doubtful ones were left out. Other studies of three of our worst misses, which we looked for only afterwards, differ from those used by up to tenfold and lie nearer to ours, so these figures may overstate our errors up to twofold.", "doubts": ["Some of these results are doubtful; see the notes after them."], "with_the_phonons'_scattering": "Its phonons weren't calculated, so its stability is unchecked too.", "Hall_coefficient_at_295_K_for_assumed_scattering_1e-10_m3_C": {"r²SCAN": {"equal_mean_free_paths": {"field along a": -32.8, "field along c": 6.6, "mean": -19.6}, "equal_relaxation_times": {"field along a": 41.3, "field along c": 70.8, "mean": 51.2}}, "PBEsol": {"equal_mean_free_paths": {"field along a": -25.0, "field along c": 4.31, "mean": -15.2}, "equal_relaxation_times": {"field along a": 23.7, "field along c": 48.6, "mean": 32.0}}, "LAK": {"equal_mean_free_paths": {"field along a": -34.3, "field along c": 7.53, "mean": -20.4}, "equal_relaxation_times": {"field along a": 48.6, "field along c": 79.0, "mean": 58.7}}, "HSE06": {"equal_mean_free_paths": {"field along a": -31.2, "field along c": 3.52, "mean": -19.6}, "equal_relaxation_times": {"field along a": 38.8, "field along c": 61.1, "mean": 46.2}}, "r²SCAN with spin–orbit coupling": {"equal_mean_free_paths": {"field along a": -40.2, "field along c": 7.61, "mean": -24.2}, "equal_relaxation_times": {"field along a": 26.7, "field along c": 61.4, "mean": 38.3}}}, "its_mean_for_equal_paths": {"sign": "All 5 methods with a value have it negative, though they share that assumption.", "range_across_methods_1e-10_m3_C": 9.0, "as_percent_of_their_mean_size": 45.0, "equal_times_give_the_opposite_sign_in": ["r²SCAN", "PBEsol", "LAK", "HSE06", "r²SCAN with spin–orbit coupling"]}, "by_band_in_r²SCAN_for_equal_paths": {"about": "The bands near the Fermi level, upwards in energy, but for those with next to no part. Two that a screw axis sticks together on a face of the zone count as one.", "bands": [{"percent_of_the_conductivity": 43.6, "part_of_the_mean_Hall_coefficient_1e-10_m3_C": 28.6}, {"percent_of_the_conductivity": 56.4, "part_of_the_mean_Hall_coefficient_1e-10_m3_C": -48.2}]}, "magnetoresistance": {"about": "The rise of the resistivity in a field, in % and to no finer than 0.001, for equal paths. It depends only on the field times the path. A mean is over fields and currents along x, y and z. These values have no lab check.", "transverse_mean": {"r²SCAN": {"100 T nm": 1.2, "1000 T nm": 80.0}, "PBEsol": {"100 T nm": 1.0, "1000 T nm": 68.0}, "LAK": {"100 T nm": 1.2, "1000 T nm": 83.0}, "HSE06": {"100 T nm": 1.2, "1000 T nm": 82.0}, "r²SCAN with spin–orbit coupling": {"100 T nm": 1.6, "1000 T nm": 80.0}}, "longitudinal_mean": {"r²SCAN": {"100 T nm": 0.2, "1000 T nm": 6.6}, "PBEsol": {"100 T nm": 0.18, "1000 T nm": 6.3}, "LAK": {"100 T nm": 0.2, "1000 T nm": 6.7}, "HSE06": {"100 T nm": 0.21, "1000 T nm": 6.8}, "r²SCAN with spin–orbit coupling": {"100 T nm": 0.39, "1000 T nm": 7.3}}, "in_r²SCAN_at_100_T_nm": {"field along x": {"current along x": 0.23, "current along y": 1.1, "current along z": 1.1}, "field along y": {"current along x": 1.1, "current along y": 0.24, "current along z": 1.1}, "field along z": {"current along x": 1.5, "current along y": 1.5, "current along z": 0.12}}}, "Fermi_surface": {"r²SCAN": {"rho_lambda_1e-16_ohm_m2": {"along a": 62.6, "along c": 136.0, "mean": 76.3}, "mean_speed_1e5_m_s": 5.89, "ballistic_conductance_1e15_S_m2": {"(0001)": 0.0673, "(10-10)": 0.109, "(11-20)": 0.112, "(10-11)": 0.102}}, "PBEsol": {"rho_lambda_1e-16_ohm_m2": {"along a": 51.8, "along c": 113.0, "mean": 63.2}, "mean_speed_1e5_m_s": 5.65, "ballistic_conductance_1e15_S_m2": {"(0001)": 0.0813, "(10-10)": 0.131, "(11-20)": 0.135, "(10-11)": 0.124}}, "LAK": {"rho_lambda_1e-16_ohm_m2": {"along a": 65.6, "along c": 139.0, "mean": 79.7}, "mean_speed_1e5_m_s": 5.9, "ballistic_conductance_1e15_S_m2": {"(0001)": 0.0654, "(10-10)": 0.104, "(11-20)": 0.107, "(10-11)": 0.098}}, "HSE06": {"rho_lambda_1e-16_ohm_m2": {"along a": 62.2, "along c": 139.0, "mean": 76.3}, "mean_speed_1e5_m_s": 6.77, "ballistic_conductance_1e15_S_m2": {"(0001)": 0.0666, "(10-10)": 0.109, "(11-20)": 0.113, "(10-11)": 0.103}}, "r²SCAN with spin–orbit coupling": {"rho_lambda_1e-16_ohm_m2": {"along a": 67.5, "along c": 147.0, "mean": 82.3}, "mean_speed_1e5_m_s": 5.23, "ballistic_conductance_1e15_S_m2": {"(0001)": 0.0615, "(10-10)": 0.101, "(11-20)": 0.104, "(10-11)": 0.095}}}, "at_0_K": {"Hall_coefficient_1e-10_m3_C": {"r²SCAN": {"equal_mean_free_paths": {"field along a": -34.0, "field along c": 5.83, "mean": -20.7}, "equal_relaxation_times": {"field along a": 40.9, "field along c": 70.6, "mean": 50.8}}, "PBEsol": {"equal_mean_free_paths": {"field along a": -25.7, "field along c": 3.9, "mean": -15.9}, "equal_relaxation_times": {"field along a": 23.3, "field along c": 48.3, "mean": 31.6}}, "LAK": {"equal_mean_free_paths": {"field along a": -35.8, "field along c": 6.59, "mean": -21.6}, "equal_relaxation_times": {"field along a": 48.3, "field along c": 78.7, "mean": 58.4}}, "HSE06": {"equal_mean_free_paths": {"field along a": -32.0, "field along c": 3.04, "mean": -20.3}, "equal_relaxation_times": {"field along a": 38.5, "field along c": 61.0, "mean": 46.0}}, "r²SCAN with spin–orbit coupling": {"equal_mean_free_paths": {"field along a": -41.9, "field along c": 6.8, "mean": -25.7}, "equal_relaxation_times": {"field along a": 25.9, "field along c": 61.2, "mean": 37.7}}}, "largest_change_of_a_component_with_finer_meshes_and_sheets_in_r²SCAN": {"equal_mean_free_paths": {"1e-10_m3_C": 0.025, "percent_of_the_largest_component": 0.1}, "equal_relaxation_times": {"1e-10_m3_C": 0.015, "percent_of_the_largest_component": 0.0}}}, "copper_calculated_likewise": {"Hall_coefficient_at_295_K_1e-10_m3_C": {"with_the_phonons'_scattering": {"r²SCAN": -0.399, "PBEsol": -0.389, "RPBE": -0.477}, "equal_mean_free_paths": {"r²SCAN": -0.357, "PBEsol": -0.358, "LAK": -0.35, "HSE06": -0.375}, "equal_relaxation_times": {"r²SCAN": -0.452, "PBEsol": -0.453, "LAK": -0.444, "HSE06": -0.472}}, "transverse_magnetoresistance_at_100_T_nm_percent": {"r²SCAN": 0.027, "PBEsol": 0.027, "LAK": 0.027, "HSE06": 0.028}}, "structure_in_r²SCAN": {"conventional_cell": {"lengths_A": [4.5784, 4.5784, 7.4035], "angles_deg": [90.0, 90.0, 120.0]}, "primitive_vectors_A": [[4.5784, 0.0, 0.0], [-2.2892, 3.965, 0.0], [0.0, 0.0, 7.4035]], "fractional_sites": [["Y", 0.0, 0.0, 0.0], ["Y", 0.0, 0.0, 0.5], ["Cu", 0.3333, 0.6667, 0.1719], ["Cu", 0.6667, 0.3333, 0.6719], ["Pb", 0.3333, 0.6667, 0.77], ["Pb", 0.6667, 0.3333, 0.27]]}, "notes_on_the_results": {"doubts": ["The mean Hall coefficient's sign depends on the scattering: r²SCAN's for equal paths is the opposite of that for equal times, and so may be wrong.", "In r²SCAN its ρλ differs 2.2-fold between directions, so a polycrystal's Hall coefficient can lie far from this mean."]}, "run_times": ["r²SCAN relaxation of the crystal, with a search for lower electronic states, in our DFT code (6 atoms): 134 s on 32 vCPUs (AMD EPYC 9755).", "r²SCAN Fermi sheets at 295 K, with their orbits in a magnetic field, in our DFT code (6 atoms): 20 s on 16 vCPUs (AMD EPYC).", "r²SCAN Fermi sheets at 0 K, with their orbits in a magnetic field, in our DFT code, 2 runs (6 atoms): 13 to 25 s each on 16 vCPUs (Intel Xeon).", "PBEsol Fermi sheets at 295 K, with their orbits in a magnetic field, in our DFT code (6 atoms): 13 s on 16 vCPUs (AMD EPYC).", "PBEsol Fermi sheets at 0 K, with their orbits in a magnetic field, in our DFT code (6 atoms): 26 s on 16 vCPUs (Intel Xeon).", "LAK Fermi sheets at 295 K, with their orbits in a magnetic field, in our DFT code (6 atoms): 25 s on 16 vCPUs (Intel Xeon).", "LAK Fermi sheets at 0 K, with their orbits in a magnetic field, in our DFT code (6 atoms): 33 s on 16 vCPUs (Intel Xeon).", "HSE06 Fermi sheets at 295 K, with their orbits in a magnetic field, in our DFT code (6 atoms): 129 s on 16 vCPUs (Intel Xeon).", "HSE06 Fermi sheets at 0 K, with their orbits in a magnetic field, in our DFT code (6 atoms): 110 s on 16 vCPUs (Intel Xeon).", "r²SCAN with spin–orbit coupling Fermi sheets at 295 K, with their orbits in a magnetic field, in our DFT code (6 atoms): 65 s on 16 vCPUs (Intel Xeon).", "r²SCAN with spin–orbit coupling Fermi sheets at 0 K, with their orbits in a magnetic field, in our DFT code (6 atoms): 56 s on 16 vCPUs (AMD EPYC)."]}